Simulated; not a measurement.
{"film": "amorphous In–Zn oxide (In:Zn = 1:3)", "defect": "one added O", "series": "Added O atoms in amorphous In–Zn oxide (In:Zn = 1:3), from site to site", "method": "Plane-wave PAW DFT in our DFT code, at the one k-point (¼, ¼, ¼) and at the film's own fixed lattice. r²SCAN found the structures, with the middle of a smooth cutoff at 330 eV in the searches and then at 540 eV. HSE06, DD-PBE0 and HISS are single points at those structures, at 510 eV. DD-PBE0 has 1/ε∞ = 0.252 of exact exchange, by the film's calculated ε∞, and HISS is a double range-separated hybrid. An even number of electrons was relaxed without spin, and then tested for a lower magnetic state in r²SCAN, but in the hybrids only at a peroxide's saddles with a narrow gap. \"HSE06, relaxed\" is no single point, but has each structure converged again in HSE06. At each charge DFT relaxed starting structures about the site. Where a first round of those gave a form of the wanted sort, with an even number of electrons, a learned potential proposed more. The lowest form of that sort was taken, which needn't be the lowest in the cell. Where hops were searched, it then settled, step by step, into any lower minimum that it reaches with its charge kept, either over less than 0.2 eV or, if that minimum is no hop away, by a way no higher than its lowest hop. The film wasn't annealed about it. At −2 the added O is an oxide ion like the rest, and is taken to be the one that is left over when all O are matched to the perfect film's sites by the least movement. At 0 two O are bonded, as a peroxide. The first starts lay within about 3.5 Å of the chosen O, and were followed wherever they relaxed to. The charge −1, which has one hole within 4.2 Å of the added O, was searched from their forms. A single hole counts as trapped if two atoms have at least 0.45 of its spin in r²SCAN, by Hirshfeld's moments. r²SCAN tends to spread a hole, and to distort the film too little about it. It may find none where a hybrid would, and the hybrids' single points may bind one too weakly. That, or a missed form, would make the correlation energy U too low. So a hole was also relaxed in HSE06 directly, with the metals pushed back from one O near the defect, and the spin set there. It began from r²SCAN's lowest minimum, or from the form with no hole, and r²SCAN's starts may include its result. In \"HSE06, relaxed\", levels and comparisons between sites take the lower of the two forms, unless that hole went over 4.2 Å away. Where it's over 0.1 eV the lower, those comparisons leave out the other methods' values that involve this charge, as a film's means always do. They leave out those values in every method where HSE06's hole didn't stay at the defect, and r²SCAN's lies over 0.2 eV above one that spread or went elsewhere. A formation energy has the Fermi level at the same method's conduction edge, counts O from ½O₂ at rest, and has Kumagai and Oba's correction for a charge's images. A level (q/q′) is the Fermi level at which those charges' lowest forms tie. Unless they say otherwise, levels are counted from the same method's conduction edge in the perfect cell, with its atoms at rest, so a positive one is in the band. The valence edge is that cell's highest filled level, and a level under it means that the holes would rather be in the band. Two charges' forms may lie at different places, and what is calculated from both then includes the energy of that move. The edges are from a 2×2×2 mesh through Γ. Electrons that spread over more than a quarter of the atoms are the band's, and give no value. Atoms' charges and spins, lengths and harmonic wavenumbers are r²SCAN's, the last with all but the defect's own atoms held. A free energy adds the ideal gases, those atoms' modes and an O₂'s spin states, less the chosen O's three modes for each O of the film that those atoms include or replace, and no other change in the film's vibrations or edges. To see whether the glass itself had relaxed, each of r²SCAN's forms was undone and relaxed, which can miss a gain. A form one hop away wasn't, and may include one. It's the end of a hop that was recorded, and others may end lower. In, Ga and Zn count as bonded to O, F or N within 2.65, 2.35 and 2.5 Å, and to Cl within 0.35 more. Two anions are bonded within 2.1 Å, or 2.3 with Cl. A metal's count of O leaves out an added O₂. Its bond to O is broken or made if it passes that length by 0.15 Å on both sides. Coordinates are in Å from the middle of the defect's anions, or from the O that has most of a lone hole, as are a form's distances to the chosen site and to other forms. The film's change leaves out any atom that is added or taken out, with its bonds.", "film's_making": "The film is modelled by 7 cubic, periodic and stoichiometric cells of 153 atoms, with no surface and no hydrogen of their own. A learned potential cooled each from a melt, at 30 K/ps from 1,900 to 700 K, at no pressure. Most compositions were cooled more slowly, but those like this one then tend to crystallise. 3 more of this film's cells were dropped for beginning to crystallise. r²SCAN relaxed the cells to zero pressure, though a cube keeps a shear stress of about 1 GPa, and aged them: it put a vacancy (neutral, and +2) or a proton at each O, or a hydride beside each metal atom, relaxed, undid that and relaxed again, and kept any form that was over 0.04 eV lower with no O–O or metal–metal bond. A wider search can still find lower ones. A sputtered or ALD film isn't made so, and its structure may differ.", "known_errors": "At 30 sites of ten such defects in three compositions, r²SCAN's search was repeated with up to twice the starts and other random shakes. Of their 55 forms, 51 kept their energy within 0.05 eV. The other four differed by 0.3 to 0.5 eV (20 to 35% of r²SCAN's mean gap), two each way, so a search can miss a lower form. In cells four times as large, relaxed again in r²SCAN at the lower cutoff and with no new search, 55 formation energies moved by 0.13 eV, and 39 levels by 0.12 (root mean squares; both about 9% of that gap). Those of charged added O, of two holes and of two trapped electrons moved by up to 0.5. At the same structures, 16 r²SCAN levels differed in VASP by 0.04 eV, and 47 formation energies by 0.08 (root mean squares; 3 and 6% of that gap). From each method's conduction edge, 27 two-electron levels of added O, and of N, F or Cl in an O's place, lay on average 0.60 eV higher in r²SCAN than in the RPA with G₀W₀'s edge, and 0.42 higher in HSE06 (20 and 14% of G₀W₀'s gap). DD-PBE0's and HISS's differed from the RPA's by 2 and 4% of it (root mean squares).", "lab_check": "No energy or level of this defect in an amorphous film was compared with a measurement, so those and their trends with composition are unchecked. We found no sound measured energy of a peroxide of In, Ga or Zn. In crystals, the enthalpies of making Li₂O₂, SrO₂ and BaO₂ from their metals' oxides and O₂ were compared with measured ones, at 298 K and with r²SCAN's harmonic modes. HSE06's were too high by 0.29 eV for each added O (a root mean square; 49% of their size), which misses our bar of 0.2 eV, DD-PBE0's by 49%, HISS's by 41% and r²SCAN's by 27%. HSE06's changes between metals were off by 17% of the measured changes, within our bar of 50%. HSE06's gap of amorphous InGaZnO₄ is 21% under measured ones, and DD-PBE0's and HISS's are 8 to 9% over.", "cell": {"atoms": "In18 Zn54 O81", "side_Å": 12.27, "film's_density_g/cm³": 6.03}, "site": "cell 2, site 130, an O that was chosen at random, apart from its cell's others", "cell's_gap_eV": {"r²SCAN": 0.87, "HSE06": 1.97, "DD-PBE0": 2.68, "HISS": 2.86, "HSE06, relaxed": 2.02}, "calculated_static_permittivity_in_the_correction": 13.3, "charges": [{"charge": "0", "starting_structures": "45", "it_is": "a peroxide ion", "bonds": ["O–O at 1.510 Å"], "its_anions": [{"atom": "O", "its_metals_(and_how_many_O_each_has)": "Zn at 2.07 Å (5 O), In at 2.28 Å (5 O), In at 2.41 Å (7 O)", "Bader_charge_e": -0.71}, {"atom": "O", "its_metals_(and_how_many_O_each_has)": "Zn at 2.05 Å (4 O), Zn at 2.10 Å (5 O), In at 2.22 Å (7 O)", "Bader_charge_e": -0.72}], "from_the_chosen_site_Å": 2.75, "film's_change": {"furthest_move": "Zn by 1.06 Å", "move_over_0.5_Å": "2 Zn and 2 O", "bonds_broken": "2 In–O and 3 Zn–O", "bonds_made": "3 Zn–O"}, "atoms_within_3.5_Å_xyz": "O -0.09 0.51 0.55; O 0.09 -0.51 -0.55; In 0.99 -1.54 1.21; Zn -1.84 -0.94 -1.08; Zn 0.52 2.39 -0.07; Zn 1.11 -0.06 -2.33; In -2.19 1.13 1.18; O 0.47 1.93 -2.00; O -0.94 -2.38 1.56; O 1.40 -0.11 2.79; O -1.96 2.42 -0.41; O -3.04 -0.68 0.50; O 2.63 1.95 0.32; O -1.79 0.14 -2.79; O 3.08 -1.15 0.63; Zn 3.43 0.39 -0.58", "its_own_atoms'_wavenumbers_cm⁻¹": [827, 421, 382, 332, 322, 229], "formation_energy_eV": {"r²SCAN": 0.58, "HSE06": 0.82, "DD-PBE0": 0.81, "HISS": 0.74, "HSE06, relaxed": 0.8}, "to_add_for_a_free_energy_eV": {"against": "0.2 bar of O₂"}}, {"charge": "−1", "starting_structures": "8, of which 2 shared their charge with a band, or had no bond to hold it and 3 spread the hole over many atoms", "its_anions": [{"atom": "O", "its_metals_(and_how_many_O_each_has)": "Zn at 1.97 Å (4 O), Zn at 2.00 Å (5 O), Zn at 2.03 Å (5 O), In at 2.20 Å (6 O)", "Bader_charge_e": -1.19, "spin": 0.17}], "atoms_with_at_least_0.1_of_the_hole's_spin": [{"atom": "O", "its_metals_(and_how_many_O_each_has)": "Zn at 1.98 Å (4 O), Zn at 2.04 Å (5 O), In at 2.42 Å (6 O)", "Bader_charge_e": -0.89, "spin": 0.68, "is_the_defect's_own_atom": false}, {"atom": "O", "its_metals_(and_how_many_O_each_has)": "Zn at 1.97 Å (4 O), Zn at 2.00 Å (5 O), Zn at 2.03 Å (5 O), In at 2.20 Å (6 O)", "Bader_charge_e": -1.19, "spin": 0.17, "from_the_first_Å": 2.44, "is_the_defect's_own_atom": true}], "from_the_chosen_site_Å": 1.43, "film's_change": {"furthest_move": "O by 1.36 Å", "move_over_0.5_Å": "2 O", "bonds_broken": "1 In–O and 2 Zn–O", "bonds_made": "1 In–O and 1 Zn–O"}, "atoms_within_3.5_Å_xyz": "O 0.00 0.00 0.00; Zn -1.29 -1.34 -0.65; Zn -1.18 1.43 0.75; Zn 1.79 -0.92 0.30; In 0.69 0.99 -1.84; O 1.74 0.69 1.56; O -1.12 1.96 -1.30; O -1.95 -1.52 1.21; O 2.33 -0.30 -1.48; O -0.04 -0.79 -3.17; O 1.64 -2.38 1.61; O -0.43 -3.04 -1.28; Zn 2.33 2.41 0.77; O -2.85 -0.81 -1.82", "formation_energy_eV": {"r²SCAN": 0.07, "HSE06": 0.23, "DD-PBE0": -0.09, "HISS": -0.48, "HSE06, relaxed": 0.2}, "of_which_the_images'_correction_in_r²SCAN_eV": 0.11, "the_hole_as_it_relaxed_in_HSE06_directly,_with_that_method's_lengths_and_spins": {"its_anions": [{"atom": "O", "its_metals_(and_how_many_O_each_has)": "Zn at 1.96 Å (4 O), Zn at 1.99 Å (5 O), Zn at 2.02 Å (5 O), In at 2.18 Å (6 O)", "spin": 0.11}], "atoms_with_at_least_0.1_of_the_hole's_spin": [{"atom": "O", "its_metals_(and_how_many_O_each_has)": "Zn at 2.01 Å (4 O), Zn at 2.08 Å (5 O), In at 2.48 Å (6 O)", "spin": 0.8, "is_the_defect's_own_atom": false}, {"atom": "O", "its_metals_(and_how_many_O_each_has)": "Zn at 1.96 Å (4 O), Zn at 1.99 Å (5 O), Zn at 2.02 Å (5 O), In at 2.18 Å (6 O)", "spin": 0.11, "from_the_first_Å": 2.46, "is_the_defect's_own_atom": true}], "from_the_chosen_site_Å": 1.41, "from_the_other_charges'_forms_Å": {"0": 2.1, "−2": 2.7}, "film's_change": {"furthest_move": "O by 1.37 Å", "move_over_0.5_Å": "2 O", "bonds_broken": "1 In–O and 2 Zn–O", "bonds_made": "1 In–O and 1 Zn–O"}, "formation_energy_eV": {"HSE06, relaxed": 0.2}}}, {"charge": "−2", "starting_structures": "39", "it_is": "an oxide ion", "its_anions": [{"atom": "O", "its_metals_(and_how_many_O_each_has)": "Zn at 1.89 Å (4 O), In at 2.11 Å (5 O), In at 2.13 Å (6 O), Zn at 2.14 Å (5 O)", "Bader_charge_e": -1.29}], "from_the_chosen_site_Å": 1.43, "film's_change": {"furthest_move": "O by 1.31 Å", "move_over_0.5_Å": "2 O", "bonds_broken": "3 Zn–O", "bonds_made": "2 Zn–O"}, "atoms_within_3.5_Å_xyz": "O 0.00 0.00 0.00; Zn -1.61 -0.78 -0.62; In -0.10 2.10 0.22; In 1.80 -1.03 -0.50; Zn -0.04 -0.57 2.06; O 1.00 -2.03 1.24; O -0.31 1.47 2.22; O 0.72 2.02 -1.77; O -1.05 -0.72 -2.57; O -2.09 -0.78 2.17; O 3.13 0.66 0.21; O -1.74 -2.81 -0.51; O -2.14 2.65 0.01; In 0.52 0.50 -3.33; O 2.25 -0.49 -2.51; O -3.36 0.01 -0.59; Zn -0.22 -3.39 0.66", "its_own_atoms'_wavenumbers_cm⁻¹": [552, 527, 364], "formation_energy_eV": {"r²SCAN": -0.39, "HSE06": -0.55, "DD-PBE0": -1.19, "HISS": -1.71, "HSE06, relaxed": -0.6}, "of_which_the_images'_correction_in_r²SCAN_eV": 0.42, "to_add_for_a_free_energy_eV": {"against": "0.2 bar of O₂", "100 °C": 0.4}}], "between_the_charges'_forms_in_r²SCAN_Å": {"0 and −1": 2.1, "0 and −2": 4.0, "−1 and −2": 2.7}, "levels_from_the_conduction_edge_eV": {"(0/−2)": {"r²SCAN": -0.49, "HSE06": -0.69, "DD-PBE0": -1.0, "HISS": -1.23, "HSE06, relaxed": -0.7}, "(0/−1)": {"r²SCAN": -0.52, "HSE06": -0.59, "DD-PBE0": -0.91, "HISS": -1.22, "HSE06, relaxed": -0.6}, "(−1/−2)": {"r²SCAN": -0.46, "HSE06": -0.79, "DD-PBE0": -1.1, "HISS": -1.24, "HSE06, relaxed": -0.8}}, "those_levels_over_the_valence_edge_eV": {"(0/−2)": {"r²SCAN": 0.38, "HSE06": 1.29, "DD-PBE0": 1.68, "HISS": 1.63, "HSE06, relaxed": 1.32}, "(0/−1)": {"r²SCAN": 0.35, "HSE06": 1.39, "DD-PBE0": 1.77, "HISS": 1.64, "HSE06, relaxed": 1.42}, "(−1/−2)": {"r²SCAN": 0.41, "HSE06": 1.19, "DD-PBE0": 1.58, "HISS": 1.63, "HSE06, relaxed": 1.22}}, "correlation_energy_U,_the_second_electron's_level_less_the_first's_eV": {"r²SCAN": 0.05, "HSE06": -0.2, "DD-PBE0": -0.19, "HISS": -0.02, "HSE06, relaxed": -0.2}, "stablest_of_these_charges_at_the_conduction_edge,_before_any_hop": {"r²SCAN": "−2", "HSE06": "−2", "DD-PBE0": "−2", "HISS": "−2", "HSE06, relaxed": "−2"}, "those_methods_agree_on_it": true, "notes": ["At charge 0, the film doesn't go back once the defect is undone, but in r²SCAN stays 0.16 eV over where it began."], "note_on_the_runs": "A run of rough relaxations has up to four, with the time of all and the steps of the longest.", "run_times": ["rough r²SCAN relaxations of a search, in our DFT code, 34 runs (153 to 154 atoms): 159 to 1,516 s each on 4 vCPUs (AMD EPYC, Intel Xeon).", "relaxations with a learned potential, and not DFT, 2 runs (154 atoms): 6 to 7 s each on one shared H100.", "r²SCAN relaxation and single point, in our DFT code, 4 runs (153 to 154 atoms): 119 to 328 s each on 8 vCPUs (AMD EPYC, Intel Xeon).", "single points in HSE06, DD-PBE0, HISS, with the search for lower states, in our DFT code, 3 runs (154 atoms): 41 to 86 s each on one H100.", "HSE06 relaxation and single point, in our DFT code, 4 runs (154 atoms): 20 to 49 s each on one H100.", "r²SCAN force constants by finite differences, in our DFT code, 3 runs (153 to 154 atoms): 203 to 908 s each on 8 vCPUs (AMD EPYC, Intel Xeon).", "the molecule O₂ in each method, in our DFT code (2 atoms): 72 s on one H200.", "rough r²SCAN relaxations of a search, in our DFT code (153 atoms): 42 s on 8 vCPUs (AMD EPYC).", "r²SCAN relaxation and single point, in our DFT code (153 atoms): 11 s on one H200.", "single points in HSE06, DD-PBE0, HISS, with the search for lower states, in our DFT code (153 atoms): 33 s on one H200.", "HSE06 relaxation and single point, in our DFT code (153 atoms): 19 s on one H200.", "single points in r²SCAN, HSE06, DD-PBE0, HISS, with the search for lower states, in our DFT code (153 atoms): 89 s on one H200.", "single points in HSE06, with the search for lower states, in our DFT code (153 atoms): 28 s on one H200."]}